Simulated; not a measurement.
{"formula": "K2USnO6", "space_group": "Fm-3m", "property": "Bader charges", "method": {"name": "r²SCAN, with Bader's analysis of the density", "program": "our DFT code", "known_error": "In our tests on over 100 crystals, our DFT code's and VASP's mean charges of an element differed by 0.01 e in the median, and by about 0.3 e at most, in perchlorates, where our DFT code's match a calculation with all the electrons."}, "notes": ["A Bader charge is not an oxidation state: in a salt it's usually smaller, and in an alloy it also counts how the atoms share the space.", "Our own script averages the atoms' charges, and gives any maximum of the density on a bond between two like atoms of a non-metal or metalloid to those atoms.", "The values leave out spin–orbit coupling.", "The remaining notes are on the crystal's structure and ground state.", "Where empty 5f levels set the gap, that in r²SCAN can be far narrower than a hybrid functional's, and we haven't tested it against measurement.", "With spin–orbit coupling a gap in r²SCAN is usually too narrow, so it needn't be nearer the real one than the gap without."], "values": {"mean_charges_e": {"K": 0.85, "U": 3.0, "Sn": 2.59, "O": -1.21}, "mean_basin_volumes_Å3": {"K": 17.0, "U": 13.9, "Sn": 10.0, "O": 14.2}}, "structure": {"cell": {"a": 8.301}, "sites": [["K", "8c", 0.25, 0.25, 0.25], ["U", "4a", 0, 0, 0], ["Sn", "4b", 0.5, 0.5, 0.5], ["O", "24e", 0.2506, 0, 0]], "relaxed_in": "r²SCAN", "starting_structure": "a calculated one from the Alexandria database"}, "ground_state": {"method": "r²SCAN", "program": "our DFT code", "energy_above_hull_meV_per_atom": 0, "magnetic_order": "none"}, "run_times": {"this_property": ["Our DFT code, r²SCAN single point with Bader charges (10 atoms, 7×7×7 k-mesh): 8 s on 4 vCPUs (Intel Xeon)."]}}